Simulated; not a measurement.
{"formula": "CsNiThSe3", "space_group": "P-1", "property": "magnetic ground state among collinear orders", "method": {"name": "r²SCAN+rVV10", "program": "dft", "known_error": "On insulators without a U in our tests, it told rightly whether a magnet has a net moment or is an antiferromagnet in 124 of 135, missed measured ordered moments by 0.4 μB on average, and gave an order to 9 of 22 that really have none. Its competing phases and elements may have used any of our builds. Put on one zero, their energies agreed within 0.13 meV per atom in nine of ten, but about one magnetic run in fifty ended in another state."}, "notes": ["The moments are spins alone, and a site's is that within a sphere whose radius is about 0.4 of its atom's shortest bond.", "The values with spin–orbit coupling rest on a further run, with no atom moved and the spins started along c. All the others leave it out.", "r²SCAN's large moments can open a gap in a chalcogenide or pnictide of Fe, Co or Ni that is really a metal, as FeSe is, though a real gap may also be over twice as wide."], "caution": "Some of these results are doubtful; see the notes after them.", "values": {"magnetic_order": "antiferromagnetic", "kind_of_order_is_decided_in_this_method": true, "net_moment_μB_per_formula_unit": 0.0, "site_moments_μB": {"Ni": [0.9, -0.9]}, "with_spin_orbit": {"sizes_of_spin_moments_μB": {"Ni": 0.9}}, "without_it_on_the_same_k_points": {"sizes_of_spin_moments_μB": {"Ni": 0.9}}, "list_of_orders_from_another_structure_or_filling": [{"order": "spins opposed in 1/4 of the Ni–Ni pairs at 2.76 Å, 1/4 at 9.09 Å and 1/4 at 9.30 Å", "energy_meV_per_magnetic_atom": -2.2}, {"order": "the ground state's order (spins opposed in half of the Ni–Ni pairs at 2.76 Å, half at 9.09 Å and half at 9.30 Å)", "energy_meV_per_magnetic_atom": -2.0}, {"order": "spins opposed in none of the Ni–Ni pairs at 2.76 Å, all at 9.09 Å and all at 9.30 Å", "energy_meV_per_magnetic_atom": -0.1}, {"order": "parallel spins", "energy_meV_per_magnetic_atom": 0}, {"order": "spins opposed in all of the Ni–Ni pairs at 2.76 Å, all at 9.09 Å and all at 9.30 Å (0.7 μB on Ni)", "energy_meV_per_magnetic_atom": 121}]}, "structure": {"cell": {"a": 4.176, "b": 9.775, "c": 9.903, "alpha": 68.09, "beta": 89.89, "gamma": 89.2}, "sites": [["Cs", "2i", 0.239, 0.2867, 0.2476], ["Ni", "2i", 0.1935, 0.4234, 0.5854], ["Th", "2i", 0.2549, 0.811, 0.1676], ["Se", "2i", 0.2406, 0.3841, 0.8493], ["Se", "2i", 0.2514, 0.9712, 0.8439], ["Se", "2i", 0.2826, 0.6854, 0.4741]], "relaxed_in": "r²SCAN+rVV10", "starting_structure": "a calculated one from the Alexandria database"}, "ground_state": {"method": "r²SCAN+rVV10", "program": "dft", "energy_above_hull_meV_per_atom": 48}, "notes_on_the_results": {"notes": ["By their coarse meshes of k-points, the list's energies can be several meV off.", "The runs in the list of orders had another structure, spin state or filling of the orbitals than the ground state, so their energies don't measure the coupling of its spins.", "The crystal's relaxation began in space group P2_1/m with 12 atoms in the primitive cell, and didn't keep that symmetry.", "Spins are parallel out to 2.40 Å, and opposed in all of the Ni–Ni pairs at 3.14 Å and in all at 4.18 Å. The spins form alternating (1 0 −2) layers, 3.1 Å apart.", "This is the lowest state found from 11 collinear starts. The list's distances and energies, per Ni, are from rougher runs with fewer k-points, on the structure to which parallel spins first relaxed. With the two compared states relaxed and with the full k-points, this state lies 10.6 meV per Ni below parallel spins. The order that is lowest in the list has no final run to set against this one, so the pattern of the opposed spins is in doubt. The list leaves out further states, from +0.6 up. In the list, the states at −0.1, 0 and +121 are metals.", "Parallel spins gain 66 meV per Ni by a distortion that changes the crystal's symmetry, to which an opposed order led, and the comparison allows for that."]}}